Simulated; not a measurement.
{"formula": "Tl2BaCaCl6", "space_group": "P2_1/c", "property": "Bader charges", "method": {"name": "r²SCAN+rVV10, with Bader's analysis of the density", "program": "our DFT code", "known_error": "In our tests on over 100 crystals, our DFT code's and VASP's mean charges of an element differed by 0.01 e in the median, and by about 0.3 e at most, in perchlorates, where our DFT code's match a calculation with all the electrons."}, "notes": ["A Bader charge is not an oxidation state: in a salt it's usually smaller, and in an alloy it also counts how the atoms share the space.", "Our own script averages the atoms' charges, and gives any maximum of the density on a bond between two like atoms of a non-metal or metalloid to those atoms.", "The values leave out spin–orbit coupling.", "The remaining notes are on the crystal's structure and ground state.", "Without spin–orbit coupling, the gap in r²SCAN+rVV10 of a halide of Tl or Pb is typically about 10% too narrow.", "With spin–orbit coupling a gap in r²SCAN+rVV10 is usually too narrow, so it needn't be nearer the real one than the gap without."], "structure": {"cell": {"a": 7.187, "b": 8.075, "c": 12.766, "beta": 122.84}, "sites": [["Tl", "4e", 0.2121, 0.0833, 0.745], ["Ba", "2a", 0, 0, 0], ["Ca", "2d", 0.5, 0, 0.5], ["Cl", "4e", 0.1314, 0.168, 0.4484], ["Cl", "4e", 0.2786, 0.7043, 0.4341], ["Cl", "4e", 0.3964, 0.0482, 0.2634]], "relaxed_in": "r²SCAN+rVV10", "starting_structure": "a calculated one from the Alexandria database"}, "values": {"mean_charges_e": {"Tl": 0.75, "Ba": 1.61, "Ca": 1.6, "Cl": -0.78}, "mean_basin_volumes_Å3": {"Tl": 31.7, "Ba": 27.0, "Ca": 13.0, "Cl": 34.5}}, "ground_state": {"method": "r²SCAN+rVV10", "program": "our DFT code", "energy_above_hull_meV_per_atom": 58, "magnetic_order": "none"}, "run_times": {"this_property": ["Our DFT code, r²SCAN+rVV10 single point with Bader charges (20 atoms, 72 k-points): 21 s on 16 vCPUs (Intel Xeon)."]}}